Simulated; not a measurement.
{"fragment": "cyclo[CH2CH2CH2CHCH]", "formula": "C5H8", "face": "Ir(211)", "about": "Part of a network of reactions for the thermal atomic layer deposition of Ir on itself. The slab was cut from the crystal at rev-vdW-DF2's lattice (a = 3.859 Å), and is 8.5 Å thick, with its lowest 50% of atoms held. It has (111) terraces three atoms wide, between (100) steps. In rev-vdW-DF2's tests of this slab with Cl, CO and an adatom, a finer k-mesh than the energies' moved an energy of adsorption by up to 0.008 eV (0.4%), a wider cell (where the site was the same) by 0.009 eV (0.5%), and more held layers by 0.02 eV (1.2%), where the percentages are of those energies' mean size.", "method": "Plane-wave PAW DFT. rev-vdW-DF2 made the structures and vibrations, from starts that learned potentials proposed, and r²SCAN+rVV10, optB88-vdW and RPBE are single points on those structures. optB88-vdW is close kin to rev-vdW-DF2, so their agreement shows little, and RPBE has no dispersion, so it binds large fragments too weakly. A star marks what is adsorbed. Each fragment is alone in its cell on a clean face, where a film that grows is crowded and rough. Energies are electronic, with no zero-point energy unless they say so. The slab is Ir72, with its lowest 36 atoms held, in a cell of 1.09 nm² by 25 Å, with a dipole correction. Its k-mesh is 2×2 shifted for structures and 3×3 shifted for energies, which are extrapolated from a Gaussian smearing of 0.2 eV. Each energy had a search for lower electronic states. rev-vdW-DF2's also tested for a magnet, and the other methods have spin only where it found one. Free molecules and solids were relaxed in rev-vdW-DF2 too, in cells and meshes of their own, and each method has one cutoff for them and the slab. Atoms count as bonded within 1.22 times the sum of their covalent radii plus 0.1 Å, and hollows of different stacking aren't told apart. Wavenumbers are with the slab held still, so by the reduced mass the stretch of a bond to one of its atoms is too low, by up to about half where that atom is much the lighter.", "search": "The learned potential PET-MAD relaxed 112 starts, which were made by docking it at random sites. It then tried 96 changes to the lowest. Another learned potential relaxed 144 more starts. DFT relaxed 5 of the proposed structures.", "known_errors": ["Against 9 binding energies of H, O and small molecules on Ru, Rh and Ir, derived from measurements, the mean absolute error was 0.33 eV (29% of the mean size) in rev-vdW-DF2, 0.49 (43%) in r²SCAN+rVV10, 0.33 (29%) in optB88-vdW and 0.29 (25%) in RPBE. In rev-vdW-DF2, all of them were too strong. RPBE's error is mostly that of NH₃ and two alkanes, which it binds too weakly or not at all. In rev-vdW-DF2, 7 differences between them of over 0.2 eV (0.61 on average) were 25% off, and 100% had the right sign. So rev-vdW-DF2 missed our pass mark (0.2 eV and 25%, with differences under 50% off and 85% right in sign). Trends between faces are barely tested. No measured case had a halogen, a precursor or a large ligand, or was on Mo or a compound.", "A random 75 early fragments were searched again, about three times as hard and from another seed. In rev-vdW-DF2 that found a state over 0.1 eV lower (3% of a mean formation energy) in 6 of them, by at most 0.8 eV. The larger ones among them had had about 50 to 65 starts on PET-MAD, where later ones have 112."], "first_starts_that_became_something_else_on_PET-MAD": {"cyclo[CCH2CH2CH2CH]* + H*": 2}, "adsorption_energy_eV": {"reaction": "cyclo[CH2CH2CH2CHCH](g) → cyclo[CH2CH2CH2CHCH]*", "rev-vdW-DF2": -2.2, "r²SCAN+rVV10": -2.58, "optB88-vdW": -2.13, "RPBE": -1.04, "range": "1.54 eV, 77% of their mean size (0.45 eV without RPBE)", "signs": "agree"}, "formation_energy_eV": {"reaction": "5 CH4(g) → cyclo[CH2CH2CH2CHCH]* + 6 H2(g)", "rev-vdW-DF2": 2.61, "r²SCAN+rVV10": 2.84, "optB88-vdW": 2.67, "RPBE": 4.33, "range": "1.72 eV, 55% of their mean size (0.23 eV without RPBE)", "signs": "agree"}, "desorption": {"about": "Whole, by detailed balance with an ideal gas, assuming that every collision sticks with no barrier, on 15 sites a nm². It may react sooner. The adsorbate's atoms vibrate harmonically on a rigid slab, with imaginary modes and those under 50 cm⁻¹ raised to that, which understates the entropy of what is loosely bound.", "°C": [200, 300, 400], "rev-vdW-DF2_zero_point_change_on_adsorbing_eV": -0.02, "free_energy_of_adsorption_at_10_Pa_eV": {"rev-vdW-DF2": [-0.88, -0.6, -0.33], "r²SCAN+rVV10": [-1.26, -0.98, -0.71], "optB88-vdW": [-0.81, -0.53, -0.26], "RPBE": [0.28, 0.56, 0.83]}, "log10_rate_constant_per_s": {"rev-vdW-DF2": [-5.3, -1.3, 1.5], "r²SCAN+rVV10": [-9.4, -4.7, -1.4], "optB88-vdW": [-4.6, -0.7, 2.0], "RPBE": [7.0, 8.8, 10.1], "range": [16.4, 13.5, 11.5], "range_without_RPBE": [4.8, 4.0, 3.4]}}, "in_rev-vdW-DF2": {"bonded": "C to 2 Ir; H to 1 Ir; C to 1 Ir", "bonds_to_the_slab_Å": {"C1–Ir(s)": [2.21, 2.28], "H2–Ir(s)": [1.92], "C3–Ir(s)": [2.13]}, "own_bonds_Å": {"C1–H2": 1.17, "C1–C3": 1.46, "C3–C5": 1.52, "C5–C8": 1.54, "C1–C11": 1.52, "C8–C11": 1.54}, "bader_charge_e": -0.07, "bader_charges_e": {"C1": -0.21, "C3": -0.1, "C5": 0.04, "C8": 0.03, "C11": 0.04}, "work_function_eV": {"clean": 5.53, "with_it": 4.76}, "d_band_centre_of_the_bonded_atoms_when_clean_eV": -1.9, "largest_move_of_a_slab_atom_Å": 0.09, "wavenumbers_cm-1": "64 78 112 170 232 250 370 459 582 677 815 823 855 868 892 909 953 1003 1037 1079 1125 1149 1189 1193 1238 1266 1290 1317 1411 1419 1431 2256 2899 2910 2930 2952 2966 3006 3046", "poses_and_their_eV_above_it_on_the_structures_mesh": [["C to 2 Ir; H to 1 Ir; C to 1 Ir", 0.0], ["C to 1 Ir (×2)", 0.02], ["C to 1 Ir; C to 2 Ir; H to 1 Ir", 0.03], ["C to 1 Ir (×2); H to 1 Ir", 0.12]], "structure_Å": "C1 0.00 0.00 1.75; H2 -1.15 0.17 1.92; C3 0.45 -1.32 2.18; H4 -0.27 -2.11 2.41; C5 1.67 -1.15 3.06; H6 1.35 -1.20 4.12; H7 2.42 -1.95 2.91; C8 2.20 0.25 2.71; H9 2.86 0.19 1.83; H10 2.77 0.72 3.52; C11 0.93 1.05 2.34; H12 1.13 1.89 1.65; H13 0.45 1.47 3.24; Ir(s) -1.41 0.54 0.05; Ir(s) 0.75 -1.23 0.08"}, "run_times": ["a search for a fragment's poses with the learned potential PET-MAD (85 atoms): 779 s on 16 vCPUs (Intel Xeon).", "relaxations with a learned potential, and not DFT (85 atoms): 19 s on one shared H100.", "rev-vdW-DF2 relaxation of a slab, 6 runs (72 to 85 atoms): 37 to 876 s each on 16 vCPUs (AMD EPYC, Intel Xeon).", "rev-vdW-DF2 single point on a slab, with a search for lower electronic states, 4 runs (72 to 85 atoms): 23 to 1,246 s each on 16 vCPUs (AMD EPYC, Intel Xeon).", "r²SCAN+rVV10 single point on a slab, with a search for lower electronic states, 2 runs (72 to 85 atoms): 120 to 513 s each on 16 vCPUs (AMD EPYC, Intel Xeon).", "optB88-vdW single point on a slab, with a search for lower electronic states, 2 runs (72 to 85 atoms): 48 to 101 s each on 16 vCPUs (AMD EPYC, Intel Xeon).", "RPBE single point on a slab, with a search for lower electronic states, 2 runs (72 to 85 atoms): 37 to 84 s each on 16 vCPUs (AMD EPYC, Intel Xeon).", "rev-vdW-DF2 force constants of an adsorbate by finite differences in the DFT code, 3 runs (85 atoms): 361 to 710 s each on 16 vCPUs (AMD EPYC, Intel Xeon)."]}